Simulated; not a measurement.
{"formula": "Mg3RhAg2", "space_group": "P4/mmm", "property": "plasma frequency and Fermi velocity", "method": {"name": "r²SCAN", "program": "The DFT code and BoltzTraP2 26.3.1", "known_error": "In our tests on 28 metals, its plasma frequencies missed the measured ones by 13% in the median and were mostly too high, most of all in the magnets Fe and FeSn, at 1.7 and 2.6 times the measured."}, "notes": ["BoltzTraP2 interpolated the bands from 480 irreducible k-points. The sums over the Fermi surface are at 300 K, without spin–orbit coupling. The plasma frequency is Drude's, unscreened. All electrons are taken to have one mean free path λ, which isn't calculated. Correlations that make electrons heavier are left out."], "structure": {"cell": {"a": 3.173, "c": 10.07}, "sites": [["Mg", "1a", 0, 0, 0], ["Mg", "2g", 0, 0, 0.3551], ["Rh", "1d", 0.5, 0.5, 0.5], ["Ag", "2h", 0.5, 0.5, 0.1786]], "relaxed_in": "r²SCAN", "starting_structure": "a calculated one from the Alexandria database"}, "values": {"plasma_frequency_eV": 6.26, "rms_fermi_velocity_1e5_m_per_s": 9.54, "resistivity_times_mean_free_path_1e-16_ohm_m2": 12.4, "lowest_plasma_frequency_eV": 6.09, "highest_plasma_frequency_eV": 6.58, "resistivity_times_mean_free_path_along_best_axis_1e-16_ohm_m2": 11.9, "resistivity_times_mean_free_path_along_worst_axis_1e-16_ohm_m2": 12.7}, "ground_state": {"method": "r²SCAN", "program": "dft", "energy_above_hull_meV_per_atom": 1, "magnetic_order": "none"}, "notes_on_the_results": {"notes": ["The plasma frequency is 6.09 eV in the ab plane and 6.58 along c, with a root mean square of 6.26. On their own k-mesh, these sums have 0.28 states per eV and atom at the Fermi level.", "The resistivity times λ is 12.7 × 10⁻¹⁶ Ω m² in the ab plane and 11.9 along c, with a harmonic mean of 12.4."]}, "run_times": {"this_property": ["r²SCAN single point with band energies, 4 runs (6 atoms, 432 k-points): from 11 s (bands at 84 k-points) to 24 s (bands at 320 k-points) on 4 vCPUs (AMD EPYC), summing to 71 s.", "r²SCAN single point with band energies (6 atoms, 432 k-points, bands at 480 k-points): 8 s on 16 vCPUs (AMD EPYC).", "BoltzTraP2, band interpolation and Boltzmann transport, 3 runs (6 atoms, 7 bands): from 12 s (207 irreducible k-points) to 13 s (84 irreducible k-points) on 4 vCPUs (AMD EPYC), summing to 37 s.", "Together these used 9.3 vCPU-minutes."]}}